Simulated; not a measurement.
{"formula": "Ta3Cr", "space_group": "Immm", "property": "orbital make-up of the electronic states", "method": {"name": "r²SCAN, with Löwdin's projections of the states", "program": "our DFT code", "known_error": "In our tests on 61 crystals, our DFT code and VASP agreed within 0.05 eV on a centre and 1 point on a share nine times in ten, but another choice of orbitals often changes a share by 10 to 60% of itself, and typically moves a centre by 0.1 eV, or by 0.3 for an early metal's d and 0.7 for a metal's p."}, "notes": ["Our DFT code projects the states on free atoms' orbitals, made orthogonal by Löwdin's method, and our own script averages over energy, so counts and shares are approximate.", "A shell's centre is the mean energy of the middle 80% of its filled states, over all its element's atoms, and its marks are the means around their 10% and 90% points. Its count includes its share of the bonds, so a formally empty shell has one too.", "Energies are from the Fermi level, and states are counted down to −17 eV. A shell may have gaps between its marks, so its centre is a mean and needn't be a level. Weight in a distant band can pull a mark far out, and the centre too.", "Densities of states are of both spins, and are converged to about 5%, except beside narrow peaks and in dips. Those at the Fermi level are averaged over about 0.1 eV, so beside a steep edge they take in its tail.", "The rest of the states lies in shells that aren't named, such as most elements' outer s, or in no orbital, as between the atoms. Most metals' empty p shells aren't projected on, so their neighbours' counts and shares take in part of that weight.", "These states are calculated without spin–orbit coupling, which would split Ta 5d.", "The remaining notes are on the crystal's structure and ground state.", "r²SCAN puts the magnetic metals Cr, Fe and Co too low in energy beside many of their compounds, so one that has been made can seem unstable, most of all where that element is among its competing phases."], "values": {"filled_shells": {"Ta 5d": {"electrons_per_atom": 4.0, "centre_eV": -2.02, "lower_mark_eV": -4.0, "upper_mark_eV": -0.5}, "Cr 3d": {"electrons_per_atom": 5.2, "centre_eV": -1.34, "lower_mark_eV": -3.2, "upper_mark_eV": -0.4}}, "states_at_the_fermi_level_per_eV_per_atom": 0.91, "mean_states_per_eV_per_atom_in_ranges_from_the_fermi_level": {"−1.5 to 0 eV": 1.5, "−0.3 to 0 eV": 0.97, "0 to 0.3 eV": 0.86, "0 to 1.5 eV": 0.56}, "shares_at_the_fermi_level_percent": {"Ta 5d": 61, "Cr 3d": 25, "the rest": 14}, "states_at_the_fermi_level_per_eV_per_atom_of_its_element": {"Ta 5d": 0.74, "Cr 3d": 0.91}}, "structure": {"cell": {"a": 3.172, "b": 4.59, "c": 9.03}, "sites": [["Ta", "2a", 0, 0, 0], ["Ta", "4j", 0.5, 0, 0.2671], ["Cr", "2c", 0.5, 0.5, 0]], "relaxed_in": "r²SCAN", "starting_structure": "a calculated one from the Alexandria database"}, "ground_state": {"method": "r²SCAN", "program": "our DFT code", "energy_above_hull_meV_per_atom": 96, "magnetic_order": "none"}, "notes_on_the_results": {"notes": ["Within 1.5 eV of the Fermi level the density of states, per eV and atom and averaged over about 0.1 eV, is highest (2.00) at −0.70 eV. It stays above half of that from −1.88 to −0.23 eV, which reaches beyond those 1.5 eV. Within 1.5 eV of the Fermi level it is lowest (0.38) at +1.00 eV."]}, "run_times": {"this_property": ["Our DFT code, r²SCAN single point with density of states (4 atoms, 12×12×12 k-mesh, 22×22×22 k-mesh for the density of states): 12 s on 16 vCPUs (AMD EPYC)."]}}